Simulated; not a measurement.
{"formula": "BaLa3Mn4O12", "space_group": "Im-3m", "property": "plasma frequency and Fermi velocity", "method": {"name": "r²SCAN+U (U = 1.7 eV on Mn)", "program": "The DFT code and BoltzTraP2 26.3.1", "known_error": "In our tests on 28 metals, its plasma frequencies missed the measured ones by 13% in the median and were mostly too high, most of all in the magnets Fe and FeSn, at 1.7 and 2.6 times the measured."}, "notes": ["BoltzTraP2 interpolated the bands from 104 irreducible k-points. The sums over the Fermi surface are at 300 K, without spin–orbit coupling. The plasma frequency is Drude's, unscreened. All electrons are taken to have one mean free path λ, which isn't calculated. Correlations that make electrons heavier are left out.", "These figures depend on the U, and this method can leave a real Mott insulator metallic.", "These are the figures of the magnetic order that is given, and can change much with that order.", "The remaining notes are on the crystal's structure and ground state.", "r²SCAN+U can choose the wrong magnetic order, or give one to a crystal that really has none."], "caution": "The crystal's structure or ground state is in some doubt; see the notes after the results.", "values": {"plasma_frequency_eV": 3.29, "rms_fermi_velocity_1e5_m_per_s": 8.03, "resistivity_times_mean_free_path_1e-16_ohm_m2": 37.0, "spin_polarisation_of_current_percent": 100}, "structure": {"cell": {"a": 7.813}, "sites": [["Ba", "2a", 0, 0, 0], ["La", "6b", 0, 0.5, 0.5], ["Mn", "8c", 0.25, 0.25, 0.25], ["O", "24h", 0, 0.2563, 0.2563]], "relaxed_in": "r²SCAN+U (U = 1.7 eV on Mn)", "starting_structure": "a calculated one from the Alexandria database"}, "ground_state": {"method": "r²SCAN+U", "program": "dft", "energy_above_hull_meV_per_atom": 7, "magnetic_order": "ferromagnetic"}, "notes_on_the_results": {"notes": ["The mean plasma frequency is 3.29 eV for the majority spin and 0.00 eV for the minority spin, which add in squares. In these sums the two spins have 0.08 and 0.00 states per eV and atom. With one relaxation time, the current's spin polarisation is 100%, in favour of the majority spin.", "The remaining notes are on the crystal's structure and ground state.", "The crystal lies 7 meV per atom above another structure of this formula, one from the Materials Project in space group R-3c.", "The Mn ions lie on a symmetry axis and, by a rough count from the net moment, may have their d level partly filled, and no run started from a Jahn–Teller distortion that alternates from ion to ion. So r²SCAN+U could have missed a gap that needs such a distortion, or an order of the orbitals or charges.", "The crystal comes out as a metal with its U, which suits insulators: a U favours moments, and an order of charges or orbitals that would open a gap can be missed."]}, "run_times": {"this_property": ["r²SCAN+U single point with band energies, 5 runs (20 atoms, 8×8×8 k-mesh, spin-polarised): from 11 s (bands at 20 k-points) to 47 s (bands at 320 k-points) on 16 vCPUs (AMD EPYC), summing to 2.2 min.", "BoltzTraP2, band interpolation and Boltzmann transport, 3 runs (20 atoms, 5 bands): from 7 s (20 irreducible k-points) to 7 s (104 irreducible k-points) on 4 vCPUs (AMD EPYC), summing to 21 s.", "Together these used 36 vCPU-minutes."]}}